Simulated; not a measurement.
{"formula": "CsNO3", "space_group": "P3_1", "property": "relaxed structure and ground state", "method": {"name": "r²SCAN", "program": "ABINIT 10.8.3", "in_general": "The crystal is relaxed with density functional theory in ABINIT, a plane-wave PAW code, using r²SCAN, a meta-GGA functional, with spin. DFT starts from a learned potential's guess (PET-MAD or PET-OMat) where that lies near the starting structure, and from the starting structure too where the guess goes far. A few collinear magnetic orders are tried wherever a moment survives, and the relaxation keeps the starting symmetry unless such an order lowers it. All this is at 0 K, for perfectly ordered crystals, without zero-point energy, spin–orbit coupling, a Hubbard U or long-range dispersion forces. ABINIT's PAW files are the JTH set, which was made with PBE.", "caveats": ["With this program's PAW files, the formation energies of some oxides, nitrides and fluorides lay 0.04 to 0.07 eV per atom from another program's in tests."]}, "structure": {"cell": {"a": 10.917, "c": 7.738}, "sites": [["Cs", "3a", 0.0992, 0.2212, 0], ["Cs", "3a", 0.1095, 0.5545, 0.3489], ["Cs", "3a", 0.4451, 0.2293, 0.3711], ["N", "3a", 0.0964, 0.8983, 0.1355], ["N", "3a", 0.1358, 0.5978, 0.8244], ["N", "3a", 0.4676, 0.227, 0.9025], ["O", "3a", 0.0135, 0.2348, 0.4295], ["O", "3a", 0.0687, 0.8179, 0.2624], ["O", "3a", 0.0758, 0.4681, 0.7983], ["O", "3a", 0.1024, 0.6481, 0.95], ["O", "3a", 0.1095, 0.106, 0.3784], ["O", "3a", 0.2324, 0.6816, 0.7232], ["O", "3a", 0.4222, 0.3085, 0.9404], ["O", "3a", 0.4236, 0.1489, 0.7725], ["O", "3a", 0.5599, 0.2235, -0.0025]], "relaxed_in": "r²SCAN", "starting_structure": "a calculated one from the Materials Project", "before_relaxation": {"space_group": "P3_1", "cell": {"a": 10.846, "c": 7.681}, "sites": [["Cs", "3a", 0.099, 0.2217, 0], ["Cs", "3a", 0.1089, 0.5537, 0.3512], ["Cs", "3a", 0.4451, 0.2305, 0.3765], ["N", "3a", 0.0977, 0.8997, 0.1348], ["N", "3a", 0.136, 0.5983, 0.8257], ["N", "3a", 0.4677, 0.2278, 0.9083], ["O", "3a", 0.0091, 0.2324, 0.4275], ["O", "3a", 0.0718, 0.8179, 0.2624], ["O", "3a", 0.0745, 0.4668, 0.8003], ["O", "3a", 0.103, 0.6503, 0.9523], ["O", "3a", 0.1097, 0.1049, 0.3781], ["O", "3a", 0.2337, 0.6821, 0.7225], ["O", "3a", 0.4222, 0.3107, 0.9466], ["O", "3a", 0.4229, 0.1486, 0.7768], ["O", "3a", 0.561, 0.224, 0.0044]]}}, "values": {"volume_Å3_per_atom": 17.75, "density_g_per_cm3": 3.65, "formation_energy_eV_per_atom": -1.076, "band_gap_eV": 3.98, "least_direct_gap_eV": 3.99, "magnetic_order": "none"}, "notes_on_the_results": {"notes": ["Relaxed CsNO₃: space group P3_1, 45 atoms in the primitive cell, 17.75 Å³ per atom, 3.65 g/cm³", "Neighbours: Cs1 and Cs3 have 12 O at 3.15 to 3.58 Å [more O from 4.18 Å]. Cs2 has 11 O at 3.16 to 3.57 Å [1 more O at 3.76 Å]. N1, N2 and N3 have 3 O at 1.24 to 1.26 Å. O1, O2, O4, O5, O6, O7, O8 and O9 have 1 N at 1.25 to 1.26 Å and 4 Cs at 3.15 to 3.58 Å. O3 has 1 N at 1.24 Å and 3 Cs (1 at 3.17, 1 at 3.23 and 1 at 3.57 Å). The shortest Cs–N distance is 3.60 Å.", "Formation energy: −1.076 eV per atom, from bcc Cs (space group Im-3m), N₂ molecules and O₂ molecules.", "Magnetism: no moments survive from a start with parallel spins.", "Band gap (r²SCAN): 3.98 eV, indirect, from Γ to L. The least direct gap is 3.99 eV, at L."]}, "run_times": {"this_calculation": ["The learned potential PET-MAD, first guess at the structure, which DFT may not use (45 atoms): 22 s on 4 vCPUs (Intel Xeon).", "ABINIT, r²SCAN single point, 2 runs (45 atoms): 15 min (36 k-points) and 15 min (9 k-points, spin-polarised, light settings) on 16 vCPUs.", "The learned potential PET-OMat, finite-difference Hessian to precondition DFT's relaxation (45 atoms): 25 s on 4 vCPUs (AMD EPYC).", "ABINIT, r²SCAN relaxation (45 atoms, 9 k-points, 5 steps): 69 min on 16 vCPUs (AMD EPYC).", "ABINIT, r²SCAN single point with band energies (45 atoms, 12 k-points, bands at 46 k-points): 25 min on 16 vCPUs (AMD EPYC).", "Together these used 33 vCPU-hours."]}}